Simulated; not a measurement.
{"formula": "InS", "space_group": "R3m", "property": "dielectric response", "method": {"name": "r²SCAN perturbation theory, at 0 K", "program": "dft", "known_error": "In our tests against measurements, in r²SCAN, electronic permittivities of main-group and closed-shell compounds were typically 4% too high (65 crystals), and static ones from 20 to 40 were 16% off (20, mostly measured at room temperature)."}, "notes": ["In our tests on crystals that have gaps under 1.5 eV and no Pb or Bi, the electronic permittivity was up to 40% off.", "The indices and the reflectance, at normal incidence, hold well below the gap and above the vibrations, and the polarisability is by Clausius and Mossotti's relation. A single permittivity is a mean over directions, and the single index and the reflectance follow from the mean electronic permittivity. The principal indices are listed lowest first, and the birefringence is their spread.", "Tensors have x along a and y in the plane of a and b, and a Born tensor is that of the atom at its site's listed position, with a row for each direction of the field. An element's sites are numbered in the structure's order.", "The listed frequencies are harmonic, at Γ and transverse, with each degenerate set given once. Stability away from Γ wasn't calculated.", "The static permittivity is for a cell that keeps its shape, so it leaves out any part from a piezoelectric strain."], "caution": "Some of these results are doubtful; see the notes after them.", "values": {"static_permittivity": 35.6, "electronic_permittivity": 10.2, "ionic_permittivity": 25.4, "refractive_index": 3.2, "principal_refractive_indices": [3.131, 3.131, 3.328], "birefringence": 0.197, "reflectance_below_the_gap": 0.274, "electronic_polarisability_Å3_per_formula_unit": 8.71, "static_permittivity_tensor": [[33.7, 0, 0], [0, 33.7, 0], [0, 0, 39.4]], "electronic_permittivity_tensor": [[9.8, 0, 0], [0, 9.8, 0], [0, 0, 11.1]], "born_charges_e": [{"site": "In1", "mean": 3.97, "tensor": [[4.26, 0, 0], [0, 4.26, 0], [0, 0, 3.37]]}, {"site": "In2", "mean": 2.33, "tensor": [[1.99, 0, 0], [0, 1.99, 0], [0, 0, 3.02]]}, {"site": "S1", "mean": -2.74, "tensor": [[-2.58, 0, 0], [0, -2.58, 0], [0, 0, -3.06]]}, {"site": "S2", "mean": -3.56, "tensor": [[-3.68, 0, 0], [0, -3.68, 0], [0, 0, -3.33]]}], "infrared_active_frequencies_cm-1": [48, 83, 127, 210, 213, 271], "permittivity_that_each_adds": [3.21, 7.5, 10.5, 1.87, 2.27, 0.06], "other_optical_frequencies_cm-1": [], "highest_polar_longitudinal_frequency_cm-1": 283}, "measured": ["Measured on InS (Pnnm): highest zone-centre phonon 317.6 cm⁻¹ (single crystal, 300 K, Raman scattering)."], "structure": {"cell": {"a": 3.824, "c": 22.914}, "sites": [["In", "3a", 0, 0, 0], ["In", "3a", 0, 0, 0.1778], ["S", "3a", 0, 0, 0.3916], ["S", "3a", 0, 0, 0.5964]], "relaxed_in": "r²SCAN", "starting_structure": "a calculated one from the Alexandria database"}, "ground_state": {"method": "r²SCAN", "program": "dft", "energy_above_hull_meV_per_atom": 98, "magnetic_order": "none"}, "notes_on_the_results": {"notes": ["The k-mesh may be coarse for the vibrations. It wasn't refined further, since a small error in their forces would change the static permittivity by under 4%.", "The least direct gap is only 1.50 eV in r²SCAN, whose gaps are usually too narrow, so the electronic permittivity and the figures that grow with it may be too large. In our tests r²SCAN's ε∞ was 7% above measurement in GaAs, but 29% in Cu₂O, whose band edge has d states.", "Of the 25.4 that the ions add to the mean permittivity, 10.5 comes from the vibration at 127 cm⁻¹ (kinetic energy 88% S and 12% In), 7.50 from that at 83 cm⁻¹ (68% In and 32% S) and 3.21 from that at 48 cm⁻¹ (90% In and 10% S). The polar vibrations' mean frequency, weighted by what each adds and taken over inverse squares, is 89 cm⁻¹.", "The lowest optical vibration's kinetic energy is 90% In and 10% S, and the highest one's 93% S.", "The remaining notes are on the crystal's structure and ground state.", "The crystal lies 98 meV per atom above another structure of this formula, one built by analogy with a form of InSe, in space group P6_3/mmc.", "Another structure of this formula, a measured one (COD 1540925) in space group Pnnm, lies 94 meV per atom below the crystal.", "At its size, the gap in r²SCAN is typically 20 to 40% too narrow, by our tests, and can be under half the real one."]}, "run_times": {"this_property": ["r²SCAN DFPT Γ-point phonons, permittivity and Born charges with their ground state (4 atoms, 256 k-points, further k-points of its own for the field's response): 12 s on 16 vCPUs (AMD EPYC)."]}}